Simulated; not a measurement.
{"formula": "RbNiRhF6", "space_group": "P312", "property": "electric field gradients and quadrupole couplings", "method": {"name": "r²SCAN+U (U = 2.4 eV on Ni)", "program": "our DFT code", "known_error": "In our tests on 74 crystals, none a known magnet or with a U, 83 quadrupole couplings lay typically 10% from the measured ones, but small ones can be far off, and in four salts with nearly degenerate d orbitals Fe's Mössbauer splittings were mostly 1.6 to 3 times too large."}, "notes": ["The gradients are for atoms at rest. Vzz is the tensor's principal value of largest size. A coupling is the size of eQVzz/h, for the isotope's tabulated quadrupole moment Q (Stone, IAEA, INDC(NDS)-0833, 2021).", "The gradient at Ni is less sure than the known error says. In our repeats of gradients over 0.3 × 10²¹ V/m² that passed our other checks, our DFT code's and VASP's sizes differed by over a quarter at 17 of 48 sites of Ni and 12 of 44 of Ir, against 4% of all others.", "The gradients are those of the magnetic state, whose order, uneven filling of the orbitals or slight distortion can give a site a gradient or an asymmetry that the structure's symmetry forbids. Where it makes a site's atoms differ, the largest is given. An NQR line leaves out the hyperfine field of that order, which would split it.", "The remaining notes are on the crystal's structure and ground state.", "In our tests on five chlorides and bromides, the gap in r²SCAN with a U was up to 1.5 eV too narrow. We have tested no fluoride, whose gap may be several eV too narrow.", "r²SCAN+U can choose the wrong magnetic order, or give one to a crystal that really has none."], "caution": "The crystal's structure or ground state is in some doubt; see the notes after the results.", "values": {"sites": {"Rb": {"Vzz_1e21_V_per_m2": -7.1, "asymmetry": 0.0, "Vzz_axis": "along c", "isotope": "87Rb", "quadrupole_coupling_size_MHz": 22.9, "highest_NQR_line_MHz": 11.5}, "Ni": {"Vzz_1e21_V_per_m2": 0.62, "asymmetry": 0.0, "isotope": "61Ni", "quadrupole_coupling_size_MHz": 2.43, "highest_NQR_line_MHz": 1.21}, "Rh": {"Vzz_1e21_V_per_m2": -1.21, "asymmetry": 0.0}, "F": {"Vzz_1e21_V_per_m2": 12.5, "asymmetry": 0.75}}}, "structure": {"cell": {"a": 5.275, "c": 6.206}, "sites": [["Rb", "1a", 0, 0, 0], ["Ni", "1d", "1/3", "2/3", 0.5], ["Rh", "1f", "2/3", "1/3", 0.5], ["F", "6l", 0.3642, 0.0045, 0.6743]], "relaxed_in": "r²SCAN+U (U = 2.4 eV on Ni)", "starting_structure": "a calculated one from the Alexandria database"}, "ground_state": {"method": "r²SCAN+U", "program": "our DFT code", "energy_above_hull_meV_per_atom": 5, "magnetic_order": "ferromagnetic", "kind_of_order_is_decided_in_this_method": false}, "notes_on_the_results": {"notes": ["The remaining notes are on the crystal's structure and ground state.", "The magnetic order is undecided, since the lowest states are too close to rank with confidence."]}, "run_times": {"this_property": ["Our DFT code, r²SCAN+U single point with electric field gradients (9 atoms, 294 k-points, spin-polarised): 49 s on 4 vCPUs (Intel Xeon)."]}}